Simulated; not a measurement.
{"formula": "MgBr2", "space_group": "P-3m1", "property": "relaxed structure and ground state", "method": {"name": "optB88-vdW", "program": "VASP 6.6.1", "in_general": "The crystal is relaxed with density functional theory in VASP, a plane-wave PAW code, using optB88-vdW, a nonlocal van der Waals functional, with spin. DFT starts from a learned potential's guess (PET-MAD or PET-OMat) where that lies near the starting structure, and from the starting structure too where the guess goes far. A few collinear magnetic orders are tried wherever a moment survives, and the relaxation keeps the starting symmetry unless such an order lowers it. All this is at 0 K, for perfectly ordered crystals, without zero-point energy, spin–orbit coupling or a Hubbard U. VASP gives the energies, forces and stresses, and our own optimiser moves the atoms and the cell, with the stress corrected for the finite cutoff."}, "structure": {"cell": {"a": 3.856, "c": 6.257}, "sites": [["Mg", "1a", 0, 0, 0], ["Br", "2d", "1/3", "2/3", 0.2414]], "relaxed_in": "optB88-vdW", "starting_structure": "a calculated one from the Materials Project", "before_relaxation": {"space_group": "P-3m1", "cell": {"a": 3.857, "c": 6.402}, "sites": [["Mg", "1a", 0, 0, 0], ["Br", "2d", "1/3", "2/3", 0.2335]]}}, "values": {"volume_Å3_per_atom": 26.86, "density_g_per_cm3": 3.79, "formation_energy_eV_per_atom": -1.59, "band_gap_eV": 4.16, "least_direct_gap_eV": 4.16, "magnetic_order": "none"}, "measured": ["Measured at an unlisted temperature: a = 3.810 Å and c = 6.260 Å (Wyckoff, Crystal Structures, volume 1, 1963; COD 9009107). The relaxed volume is 2.4% larger. Only the cell is compared, since that entry's coordinates are uncertain."], "notes_on_the_results": {"notes": ["Relaxed MgBr₂: space group P-3m1, 3 atoms in the primitive cell, 26.86 Å³ per atom, 3.79 g/cm³", "Neighbours: Mg has 6 Br at 2.69 Å [MgBr₆ octahedron]. Br has 3 Mg at 2.69 Å. The shortest Mg–Mg distance is 3.86 Å.", "The strongest bonds, judged by their lengths, form layers, and the shortest contact between those is Br–Br at 3.93 Å.", "Formation energy: −1.590 eV per atom, from hcp Mg (space group P6_3/mmc) and solid Br₂ (space group Cmce).", "Magnetism: no moments survive from a start with parallel spins.", "Band gap (optB88-vdW): 4.16 eV, direct, at Γ."]}, "run_times": {"this_calculation": ["VASP, optB88-vdW single point (3 atoms, 75 k-points, spin-polarised, light settings): 16 s on 16 vCPUs (AMD EPYC).", "The learned potential PET-OMat, finite-difference Hessian to precondition DFT's relaxation, 2 runs (3 atoms): 10 to 12 s each on 4 vCPUs (AMD EPYC).", "VASP, optB88-vdW relaxation, 2 runs (3 atoms): 40 s (288 k-points, 3 steps) and 74 s (75 k-points, 5 steps) on 16 vCPUs (Intel Xeon).", "VASP, optB88-vdW single point with band energies (3 atoms, 144 k-points, bands at 102 k-points): 38 s on 16 vCPUs (AMD EPYC).", "Together these used 46 vCPU-minutes."]}}